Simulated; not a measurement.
{"formula": "Li3SmY2S6", "space_group": "C2/m", "property": "refractive index and optical absorption", "method": {"name": "r²SCAN by independent particles, moved to HSE06's gap, without excitons, local fields, phonons or spin–orbit coupling", "program": "our DFT code", "known_error": "We have no test with 4f electrons held in the core, and in our tests on 54 other crystals with direct gaps over 1.2 eV, it missed the refractive index measured below the gap by 3% on average."}, "notes": ["The 4f electrons of Sm are held in the core, so every transition from or to them is missing, and the real crystal can absorb light below these onsets.", "The onsets share the error of HSE06's gap. In our tests on six semiconductors with 4f electrons in the core, HSE06's gap was narrower than the measured one, mostly an edge of absorption, by 0.35 eV on average and by up to 0.6.", "Coordinates of k are in the reciprocal axes of the conventional cell.", "The remaining notes are on the crystal's structure and ground state.", "Sm is calculated as trivalent, with its 4f electrons held in the core, so their moment and levels are left out. Its PAW file is pslibrary's, regenerated with an added f projector that was set by agreement with VASP.", "Sm's empty 4f level may really lie below the conduction band, and narrow the gap.", "The gap in r²SCAN is usually too narrow, unless a real 4f level lies inside it."], "structure": {"cell": {"a": 6.823, "b": 11.82, "c": 6.589, "beta": 110.16}, "sites": [["Li", "2a", 0, 0, 0], ["Li", "4g", 0, 0.3305, 0], ["Sm", "2d", 0, 0.5, 0.5], ["Y", "4h", 0, 0.1665, 0.5], ["S", "4i", 0.2449, 0, 0.7515], ["S", "8j", 0.2472, 0.1694, 0.2494]], "relaxed_in": "r²SCAN", "starting_structure": "a calculated one from the Alexandria database"}, "values": {"refractive_index_at_long_wavelengths": 2.32, "electronic_permittivity": 5.37, "refractive_index_at_589_nm": 2.44, "refractive_index_at_589_nm_by_polarisation": {"perpendicular to the ab plane": 2.36, "along b": 2.47, "along a": 2.47}, "birefringence_at_long_wavelengths": 0.091, "birefringence_at_589_nm": 0.11, "abbe_number": 15, "onset_of_direct_absorption_at_1_per_μm_eV": 3.81, "onset_above_band_gap_eV": 0.98, "onset_of_direct_absorption_at_10_per_μm_eV": 3.88, "direct_absorption_at_589_nm_per_μm": 0, "efficiency_of_an_ideal_solar_cell_0.5_μm_thick_by_direct_absorption_percent": 0.2}, "ground_state": {"method": "r²SCAN", "program": "our DFT code", "energy_above_hull_meV_per_atom": 1, "magnetic_order_without_4f_moments": "none"}, "notes_on_the_results": {"notes": ["Every transition is moved up by 0.56 eV, which makes the least direct gap 3.32 eV, as in HSE06. The band gap in HSE06 is 2.83 eV, and without phonons nothing is absorbed between the two.", "The transition across r²SCAN's least direct gap, at the zone-boundary point k = (0.5, 0.5, −0.5), is forbidden or nearly so: its Kane energy 2|p|²/m is under 0.01 eV. The first transition at that point whose mean Kane energy is 1 eV or more lies 0.53 eV higher.", "Direct absorption that is under 1 per μm, but can still matter in a thick piece, begins at the least direct gap of 3.32 eV.", "The polarisations' onsets lie close together: their spread, from where one reaches 1 per μm to where all do, is 0.02 eV.", "Up to 10 eV, the mean ε₂, smoothed by 0.1 eV, has peaks of 9.2 at 4.5 eV and 10 at 6.9 eV.", "Sunlight (AM1.5G) offers 2.9 mA/cm² above the band gap of 2.83 eV, of which a film 500 nm thick on a mirror, with no reflection at its front, absorbs 0.1 by direct transitions. With only the radiative loss of a perfect absorber with that gap, a film's efficiency would be 0.2%. With so indirect a gap a real film also absorbs with a phonon's help, as silicon does, and could be far more efficient."]}, "run_times": {"this_property": ["Our DFT code, HSE06 single point with band energies (12 atoms, 36 k-points, bands at 3 k-points): 77 s on 16 vCPUs (Intel Xeon).", "Our DFT code, r²SCAN single point with independent-particle optics (12 atoms, 80 k-points, 102 bands, k·p interpolation between the k-points): 2.5 min on 4 vCPUs (Intel Xeon).", "Our DFT code, r²SCAN single point with independent-particle optics (12 atoms, 80 k-points, 1 k-point for the optics, 38 empty bands): 31 s on 4 vCPUs (Intel Xeon).", "Together these used 33 vCPU-minutes."]}}